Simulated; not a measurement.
{"material": "TaS₂ on 6H-SiC(000-1)", "family": "contacts to silicon carbide", "design": {"semiconductor": "6H-SiC", "face": "(000-1)", "contact": "TaS2"}, "name": "TaS₂ on 6H-SiC(000-1)", "semiconductor": "6H-SiC", "semiconductor_face": "(000-1)", "contact": "TaS2", "contact_structure": "relaxed from COD 9007815", "contact_space_group": "P6_3/mmc", "spin": "none, so any magnetic order is left out", "terminating_element": null, "segregated_element": null, "method": "Periodic cells of alternating semiconductor and contact, each with two interfaces and its own orientation of the contact, which takes the strain. The learned potential PET-MAD chose each cell's endings and arrangement. Our DFT code then relaxed all but the semiconductor's middle in r²SCAN (PAW, 480 eV). A barrier joins r²SCAN's Fermi level to the bulk's HSE06 band edges through the electrostatic potential in that middle, with spin–orbit coupling in the valence edge. It is the named face's, and the interface energy is the mean of that face's and the opposite one's. The interface energy is against the bulk semiconductor and the strained contact, whose strain energy is the learned potential's, at the chemical potentials given, which are in the middle of any range that is left free, and against the pure element for any added atoms. That with no reservoir has each cell at the potentials that favour it least, of those that the two crystals allow. A relaxation has settled once its forces are under 0.12 eV/Å and the next step promises under 0.03 eV, or once they are under 0.35 eV/Å and two steps have gained under 0.03 eV.", "check_against_measurements": {"summary": "This method failed its comparison with measurements on such contacts. Against 8 published barriers of cleanly laid or reacted contacts on bare 6H-SiC, it was 0.39 eV off (root mean square), and 0.18 eV too high on average. Seven more, on oxygen-covered 3C-SiC, were 0.71 eV too low. Over all 15, the difference between two contacts was 0.51 eV off, which is worse than the 0.41 eV of predicting none, and had the right sign in only 12 of 23 pairs that differ by 0.2 eV or more. Most compounds, and interface energies, are unchecked. The calculated gaps are 0.11 to 0.14 eV under the measured ones in Hara's thesis (Kyoto University). So these values are this method's, and aren't known to be a real contact's.", "properties": {}}, "notes": ["on this polar face the barrier is rough, as the potential's slope in the semiconductor's middle is followed in a straight line to the face", "every interface is clean and at 0 K; the search lets the outer 3 to 4 Å of each crystal mix, which for a reactive metal can take up most or all of the contact, as that may be only 11 Å thick", "the search is short and can miss the lowest arrangement, and the barriers have no image lowering or band bending", "the k-mesh is shifted to leave out the zone's centre, so states at a band's very edge aren't sampled; a negative barrier means that the Fermi level lies in the band, and its size is rough", "VASP supplied the band edges' small steps from the k-mesh to the true extrema, and the spin–orbit shift", "the search could add or remove outer atoms, so the element that meets the contact needn't be the one that usually ends this face"], "electron_barrier_eV": 0.9, "hole_barrier_eV": 2.0, "hse06_band_gap_eV": 2.91, "interface_energy_J_per_m2": 1.58, "interface_energy_with_no_reservoir_J_per_m2": 2.81, "values_are": "means over the cells", "cells_without_a_result": 0, "barrier_standard_error_eV": 0.78, "barrier_standard_error_is": "from these cells' scatter", "chemical_potentials_against_the_elements_eV": {"Si": -0.36, "C": -0.36, "Ta": -1.79, "S": -0.89}, "cells": [{"contact_face": "(0001)", "contact_strains_percent": [4.6, 4.6], "area_angstrom2": 73.8, "formula": "C81S56Si88Ta21", "electron_barrier_eV": 0.13, "hole_barrier_eV": 2.78, "interface_energy_J_per_m2": 1.63, "rough_electron_barrier_at_the_opposite_face_eV": -0.09, "k_mesh": [4, 4, 1], "largest_force_eV_per_angstrom": 0.106, "relaxation_settled": true, "thickest_mixed_layer_angstrom": 0.2, "contact_atoms": 77, "contact_atoms_over_3.6_angstrom_from_the_semiconductors": 63, "structure_from_the_learned_potential": {"lattice_angstrom": [[9.23, 0.0, 0.0], [4.615, 7.993, 0.0], [-2.703, 0.469, 48.131]], "species": ["S", "S", "S", "S", "S", "S", "S", "S", "S", "S", "S", "S", "S", "S", "Si", "Si", "Si", "Si", "Si", "Si", "Si", "Si", "Si", "C", "C", "C", "C", "C", "C", "C", "C", "C", "Si", "Si", "Si", "Si", "Si", "Si", "Si", "Si", "Si", "C", "C", "C", "C", "C", "C", "C", "C", "C", "Si", "Si", "Si", "Si", "Si", "Si", "Si", "Si", "Si", "C", "C", "C", "C", "C", "C", "C", "C", "C", "Si", "Si", "Si", "Si", "Si", "Si", "Si", "Si", "Si", "C", "C", "C", "C", "C", "C", "C", "C", "C", "Si", "Si", "Si", "Si", "Si", "Si", "Si", "Si", "Si", "C", "C", "C", "C", "C", "C", "C", "C", "C", "Si", "Si", "Si", "Si", "Si", "Si", "Si", "Si", "Si", "C", "C", "C", "C", "C", "C", "C", "C", "C", "Si", "Si", "Si", "Si", "Si", "Si", "Si", "Si", "Si", "C", "C", "C", "C", "C", "C", "C", "C", "C", "Si", "Si", "Si", "Si", "Si", "Si", "Si", "Si", "Si", "C", "C", "C", "C", "C", "C", "C", "C", "C", "Si", "Si", "Si", "Si", "Si", "Si", "Si", "Si", "Si", "C", "C", "C", "C", "C", "C", "C", "C", "C", "S", "Si", "Si", "Si", "Si", "Si", "Si", "Si", "S", "S", "S", "S", "S", "S", "S", "S", "S", "S", "S", "S", "S", "Ta", "Ta", "Ta", "Ta", "Ta", "Ta", "Ta", "S", "S", "S", "S", "S", "S", "S", "S", "S", "S", "S", "S", "S", "S", "Ta", "Ta", "Ta", "Ta", "Ta", "Ta", "Ta", "S", "S", "S", "S", "S", "S", "S", "S", "S", "S", "S", "S", "S", "S", "Ta", "Ta", "Ta", "Ta", "Ta", "Ta", "Ta"], "cartesian_positions_angstrom": [[4.217, 0.419, -15.956], [11.461, 6.128, -15.956], [7.51, 1.554, -15.956], [10.805, 2.7, -15.951], [4.869, 3.842, -15.944], [5.533, 7.271, -15.944], [8.17, 4.981, -15.944], [8.812, 1.581, -12.556], [10.806, 4.91, -12.558], [3.462, 1.525, -12.556], [12.228, 6.514, -12.477], [8.735, 7.482, -12.472], [6.714, 2.023, -12.471], [6.148, 5.329, -12.014], [3.13, 1.768, -10.457], [9.196, 1.739, -10.457], [10.753, 4.495, -10.458], [12.28, 7.056, -10.355], [9.197, 7.157, -10.355], [6.212, 1.783, -10.353], [7.575, 4.506, -10.346], [6.156, 6.973, -10.346], [4.729, 4.511, -10.343], [9.19, 3.565, -9.928], [1.552, 0.848, -9.927], [3.105, 3.585, -9.925], [4.646, 0.923, -9.753], [7.705, 0.848, -9.753], [10.725, 6.23, -9.753], [7.714, 6.23, -9.668], [4.593, 6.233, -9.667], [6.152, 3.53, -9.666], [9.214, 3.56, -7.928], [1.542, 0.874, -7.928], [3.09, 3.566, -7.927], [4.626, 0.904, -7.856], [7.7, 0.874, -7.857], [10.751, 6.22, -7.857], [7.697, 6.22, -7.805], [4.611, 6.222, -7.805], [6.153, 3.548, -7.804], [10.769, 2.667, -7.348], [12.293, 5.323, -7.258], [3.078, 0.018, -7.26], [7.706, 2.657, -7.258], [9.231, 5.313, -7.244], [4.6, 2.674, -7.244], [0.015, 0.011, -7.246], [10.769, 7.994, -7.24], [6.154, 5.33, -7.212], [0.008, 0.007, -5.344], [1.539, 2.665, -5.384], [3.07, 5.324, -5.348], [3.076, 0.01, -5.349], [4.607, 2.668, -5.343], [6.154, 5.33, -5.324], [6.154, 0.001, -5.341], [7.702, 2.662, -5.348], [9.233, 5.32, -5.343], [7.696, 0.888, -4.723], [9.238, 3.546, -4.73], [10.767, 6.216, -4.723], [1.542, 0.897, -4.73], [3.068, 3.55, -4.73], [4.61, 6.219, -4.723], [4.615, 0.891, -4.723], [6.156, 3.548, -4.723], [7.697, 6.222, -4.723], [7.692, 0.888, -2.831], [9.23, 3.553, -2.831], [10.768, 6.217, -2.831], [1.538, 0.888, -2.831], [3.077, 3.553, -2.831], [4.615, 6.217, -2.831], [4.615, 0.888, -2.831], [6.153, 3.553, -2.831], [7.692, 6.217, -2.831], [6.153, 1.776, -2.204], [7.692, 4.441, -2.204], [9.23, 7.105, -2.204], [9.23, 1.776, -2.204], [10.768, 4.441, -2.204], [12.307, 7.105, -2.204], [3.077, 1.776, -2.204], [4.615, 4.441, -2.204], [6.153, 7.105, -2.204], [6.153, 1.776, -0.317], [7.692, 4.441, -0.317], [9.23, 7.105, -0.317], [9.23, 1.776, -0.317], [10.768, 4.441, -0.317], [12.307, 7.105, -0.317], [3.077, 1.776, -0.317], [4.615, 4.441, -0.317], [6.153, 7.105, -0.317], [0.0, 0.0, 0.307], [1.538, 2.664, 0.307], [3.077, 5.329, 0.307], [3.077, 0.0, 0.307], [4.615, 2.664, 0.307], [6.153, 5.329, 0.307], [6.153, 0.0, 0.307], [7.692, 2.664, 0.307], [9.23, 5.329, 0.307], [0.0, 0.0, 2.2], [1.538, 2.664, 2.2], [3.077, 5.329, 2.2], [3.077, 0.0, 2.2], [4.615, 2.664, 2.2], [6.153, 5.329, 2.2], [6.153, 0.0, 2.2], [7.692, 2.664, 2.2], [9.23, 5.329, 2.2], [6.153, 1.776, 2.831], [7.692, 4.441, 2.831], [9.23, 7.105, 2.831], [9.23, 1.776, 2.831], [10.768, 4.441, 2.831], [12.307, 7.105, 2.831], [3.077, 1.776, 2.831], [4.615, 4.441, 2.831], [6.153, 7.105, 2.831], [6.153, 1.775, 4.716], [7.691, 4.438, 4.716], [9.231, 7.103, 4.72], [9.229, 1.775, 4.718], [10.768, 4.44, 4.72], [12.306, 7.103, 4.72], [3.077, 1.775, 4.718], [4.615, 4.438, 4.716], [6.153, 7.102, 4.718], [7.687, 0.885, 5.349], [9.228, 3.555, 5.349], [10.768, 6.215, 5.366], [1.538, 0.886, 5.34], [3.078, 3.555, 5.348], [4.612, 6.211, 5.348], [4.62, 0.885, 5.348], [6.154, 3.55, 5.344], [7.695, 6.211, 5.348], [4.614, 6.216, 7.23], [7.692, 6.215, 7.23], [4.613, 0.884, 7.23], [3.074, 3.549, 7.23], [7.692, 0.883, 7.231], [6.153, 3.55, 7.227], [9.232, 3.549, 7.231], [1.538, 0.885, 7.221], [10.768, 6.214, 7.254], [7.697, 7.987, 7.836], [13.839, 7.987, 7.836], [10.768, 2.667, 7.838], [6.153, 5.331, 7.854], [4.61, 2.658, 7.856], [7.696, 2.658, 7.856], [9.232, 5.326, 7.9], [12.304, 5.326, 7.899], [10.767, 7.987, 7.9], [3.02, 0.028, 9.716], [0.056, 0.027, 9.717], [1.538, 2.595, 9.72], [6.154, 5.311, 9.741], [4.627, 2.668, 9.742], [7.68, 2.668, 9.743], [9.213, 5.313, 9.79], [3.096, 5.315, 9.789], [6.153, 0.017, 9.79], [6.153, 3.55, 10.309], [1.538, 0.882, 10.329], [4.638, 6.218, 10.382], [7.671, 6.218, 10.382], [4.599, 0.9, 10.382], [9.224, 3.526, 10.385], [7.706, 0.899, 10.383], [3.082, 3.528, 10.384], [10.768, 6.212, 10.496], [6.151, 3.572, 12.142], [8.023, 0.651, 12.189], [4.282, 0.655, 12.19], [4.588, 6.604, 12.193], [7.721, 6.607, 12.192], [9.585, 3.381, 12.194], [2.717, 3.384, 12.193], [10.77, 6.211, 12.383], [6.149, 0.17, 13.321], [9.081, 5.238, 13.327], [3.232, 5.242, 13.328], [8.96, 1.925, 13.583], [3.343, 1.931, 13.583], [6.157, 6.796, 13.592], [12.084, 7.723, 16.833], [11.412, 4.294, 16.832], [8.778, 6.59, 16.833], [1.528, 0.874, 16.847], [4.832, 2.012, 16.849], [5.478, 5.436, 16.849], [8.119, 3.164, 16.849], [6.806, 1.634, 18.357], [10.097, 2.773, 18.36], [4.165, 3.915, 18.357], [10.759, 6.201, 18.348], [7.461, 5.062, 18.357], [4.828, 7.344, 18.36], [3.505, 0.495, 18.36], [4.828, 2.016, 19.861], [8.121, 3.158, 19.86], [11.418, 4.302, 19.851], [8.785, 6.582, 19.852], [5.486, 5.439, 19.86], [12.076, 7.722, 19.852], [1.53, 0.873, 19.864], [5.469, 0.115, 23.008], [8.765, 1.257, 23.008], [2.832, 2.399, 23.008], [9.425, 4.683, 23.008], [6.128, 3.541, 23.008], [3.491, 5.825, 23.008], [6.788, 6.967, 23.008], [6.789, 1.64, 24.515], [10.085, 2.782, 24.515], [4.152, 3.924, 24.515], [10.744, 6.208, 24.515], [7.448, 5.066, 24.515], [4.811, 7.35, 24.515], [3.492, 0.499, 24.515], [5.47, 0.118, 26.022], [8.766, 1.26, 26.022], [2.832, 2.402, 26.022], [9.425, 4.686, 26.022], [6.129, 3.544, 26.022], [3.492, 5.828, 26.022], [6.788, 6.97, 26.022], [4.806, 2.031, 29.164], [8.102, 3.17, 29.162], [11.399, 4.313, 29.171], [8.763, 6.594, 29.164], [5.463, 5.455, 29.171], [12.058, 7.736, 29.171], [1.506, 0.885, 29.164], [6.786, 1.648, 30.67], [10.078, 2.79, 30.67], [4.146, 3.931, 30.676], [10.74, 6.214, 30.676], [7.442, 5.07, 30.67], [4.804, 7.356, 30.676], [3.487, 0.505, 30.664]]}, "structure_relaxed_in_r2scan": {"lattice_angstrom": [[9.23, 0.0, 0.0], [4.615, 7.993, 0.0], [-2.7, 0.473, 48.085]], "species": ["S", "S", "S", "S", "S", "S", "S", "S", "S", "S", "S", "S", "S", "S", "Si", "Si", "Si", "Si", "Si", "Si", "Si", "Si", "Si", "C", "C", "C", "C", "C", "C", "C", "C", "C", "Si", "Si", "Si", "Si", "Si", "Si", "Si", "Si", "Si", "C", "C", "C", "C", "C", "C", "C", "C", "C", "Si", "Si", "Si", "Si", "Si", "Si", "Si", "Si", "Si", "C", "C", "C", "C", "C", "C", "C", "C", "C", "Si", "Si", "Si", "Si", "Si", "Si", "Si", "Si", "Si", "C", "C", "C", "C", "C", "C", "C", "C", "C", "Si", "Si", "Si", "Si", "Si", "Si", "Si", "Si", "Si", "C", "C", "C", "C", "C", "C", "C", "C", "C", "Si", "Si", "Si", "Si", "Si", "Si", "Si", "Si", "Si", "C", "C", "C", "C", "C", "C", "C", "C", "C", "Si", "Si", "Si", "Si", "Si", "Si", "Si", "Si", "Si", "C", "C", "C", "C", "C", "C", "C", "C", "C", "Si", "Si", "Si", "Si", "Si", "Si", "Si", "Si", "Si", "C", "C", "C", "C", "C", "C", "C", "C", "C", "Si", "Si", "Si", "Si", "Si", "Si", "Si", "Si", "Si", "C", "C", "C", "C", "C", "C", "C", "C", "C", "S", "Si", "Si", "Si", "Si", "Si", "Si", "Si", "S", "S", "S", "S", "S", "S", "S", "S", "S", "S", "S", "S", "S", "Ta", "Ta", "Ta", "Ta", "Ta", "Ta", "Ta", "S", "S", "S", "S", "S", "S", "S", "S", "S", "S", "S", "S", "S", "S", "Ta", "Ta", "Ta", "Ta", "Ta", "Ta", "Ta", "S", "S", "S", "S", "S", "S", "S", "S", "S", "S", "S", "S", "S", "S", "Ta", "Ta", "Ta", "Ta", "Ta", "Ta", "Ta"], "cartesian_positions_angstrom": [[4.212, 0.418, -15.897], [11.458, 6.123, -15.898], [7.51, 1.552, -15.897], [10.803, 2.697, -15.889], [4.868, 3.837, -15.88], [5.528, 7.268, -15.88], [8.17, 4.981, -15.881], [8.807, 1.53, -12.558], [10.782, 4.932, -12.563], [3.5, 1.533, -12.558], [12.226, 6.501, -12.485], [8.715, 7.48, -12.481], [6.734, 2.025, -12.48], [6.144, 5.319, -12.043], [3.128, 1.764, -10.459], [9.192, 1.739, -10.458], [10.755, 4.496, -10.462], [12.281, 7.047, -10.365], [9.186, 7.157, -10.366], [6.217, 1.786, -10.363], [7.58, 4.504, -10.366], [6.154, 6.979, -10.366], [4.724, 4.506, -10.363], [9.194, 3.562, -9.915], [1.548, 0.853, -9.913], [3.1, 3.58, -9.912], [4.645, 0.919, -9.744], [7.703, 0.846, -9.744], [10.722, 6.23, -9.745], [7.71, 6.229, -9.671], [4.592, 6.23, -9.671], [6.153, 3.529, -9.671], [9.208, 3.559, -7.936], [1.537, 0.868, -7.935], [3.09, 3.564, -7.934], [4.624, 0.902, -7.861], [7.695, 0.871, -7.861], [10.747, 6.221, -7.861], [7.694, 6.217, -7.82], [4.609, 6.222, -7.82], [6.148, 3.547, -7.82], [10.765, 2.664, -7.34], [12.291, 5.323, -7.252], [3.074, 0.014, -7.252], [7.699, 2.656, -7.251], [9.225, 5.312, -7.236], [4.599, 2.673, -7.236], [0.011, 0.006, -7.235], [10.765, 7.993, -7.227], [6.15, 5.328, -7.211], [0.005, 0.005, -5.345], [1.537, 2.664, -5.387], [3.069, 5.325, -5.351], [3.075, 0.009, -5.352], [4.606, 2.667, -5.345], [6.152, 5.329, -5.332], [6.152, -0.0, -5.34], [7.698, 2.66, -5.351], [9.23, 5.321, -5.345], [7.694, 0.887, -4.718], [9.234, 3.547, -4.728], [10.766, 6.216, -4.718], [1.54, 0.895, -4.728], [3.069, 3.552, -4.728], [4.611, 6.217, -4.72], [4.614, 0.89, -4.719], [6.155, 3.55, -4.72], [7.692, 6.221, -4.72], [7.692, 0.888, -2.831], [9.23, 3.553, -2.831], [10.768, 6.217, -2.831], [1.538, 0.888, -2.831], [3.077, 3.553, -2.831], [4.615, 6.217, -2.831], [4.615, 0.888, -2.831], [6.153, 3.553, -2.831], [7.692, 6.217, -2.831], [6.153, 1.776, -2.204], [7.692, 4.441, -2.204], [9.23, 7.105, -2.204], [9.23, 1.776, -2.204], [10.768, 4.441, -2.204], [12.307, 7.105, -2.204], [3.077, 1.776, -2.204], [4.615, 4.441, -2.204], [6.153, 7.105, -2.204], [6.153, 1.776, -0.317], [7.692, 4.441, -0.317], [9.23, 7.105, -0.317], [9.23, 1.776, -0.317], [10.768, 4.441, -0.317], [12.307, 7.105, -0.317], [3.077, 1.776, -0.317], [4.615, 4.441, -0.317], [6.153, 7.105, -0.317], [0.0, 0.0, 0.307], [1.538, 2.664, 0.307], [3.077, 5.329, 0.307], [3.077, 0.0, 0.307], [4.615, 2.664, 0.307], [6.153, 5.329, 0.307], [6.153, 0.0, 0.307], [7.692, 2.664, 0.307], [9.23, 5.329, 0.307], [0.0, 0.0, 2.2], [1.538, 2.664, 2.2], [3.077, 5.329, 2.2], [3.077, 0.0, 2.2], [4.615, 2.664, 2.2], [6.153, 5.329, 2.2], [6.153, 0.0, 2.2], [7.692, 2.664, 2.2], [9.23, 5.329, 2.2], [6.153, 1.776, 2.831], [7.692, 4.441, 2.831], [9.23, 7.105, 2.831], [9.23, 1.776, 2.831], [10.768, 4.441, 2.831], [12.307, 7.105, 2.831], [3.077, 1.776, 2.831], [4.615, 4.441, 2.831], [6.153, 7.105, 2.831], [6.153, 1.777, 4.719], [7.69, 4.439, 4.72], [9.231, 7.104, 4.723], [9.229, 1.776, 4.721], [10.767, 4.441, 4.723], [12.305, 7.103, 4.723], [3.076, 1.775, 4.721], [4.616, 4.439, 4.72], [6.152, 7.104, 4.721], [7.687, 0.886, 5.346], [9.228, 3.555, 5.346], [10.768, 6.216, 5.364], [1.537, 0.887, 5.342], [3.077, 3.555, 5.346], [4.611, 6.213, 5.347], [4.618, 0.886, 5.346], [6.153, 3.552, 5.351], [7.694, 6.213, 5.346], [4.614, 6.215, 7.235], [7.692, 6.215, 7.235], [4.615, 0.886, 7.235], [3.076, 3.551, 7.234], [7.69, 0.886, 7.235], [6.153, 3.551, 7.24], [9.23, 3.551, 7.234], [1.538, 0.886, 7.227], [10.768, 6.215, 7.261], [7.699, 7.987, 7.835], [13.836, 7.987, 7.835], [10.768, 2.671, 7.834], [6.153, 5.335, 7.858], [4.608, 2.659, 7.859], [7.697, 2.658, 7.858], [9.23, 5.327, 7.9], [12.305, 5.327, 7.9], [10.767, 7.99, 7.9], [3.026, 0.026, 9.722], [0.05, 0.026, 9.722], [1.538, 2.603, 9.722], [6.154, 5.316, 9.755], [4.624, 2.667, 9.757], [7.681, 2.667, 9.756], [9.214, 5.316, 9.801], [3.092, 5.316, 9.801], [6.153, 0.016, 9.801], [6.153, 3.551, 10.316], [1.538, 0.885, 10.318], [4.636, 6.223, 10.387], [7.673, 6.222, 10.389], [4.596, 0.899, 10.388], [9.227, 3.528, 10.386], [7.709, 0.898, 10.389], [3.078, 3.528, 10.391], [10.768, 6.214, 10.504], [6.163, 3.557, 12.132], [8.02, 0.66, 12.201], [4.285, 0.664, 12.2], [4.59, 6.608, 12.2], [7.72, 6.607, 12.203], [9.58, 3.378, 12.2], [2.714, 3.377, 12.203], [10.772, 6.217, 12.381], [6.147, 0.158, 13.335], [9.098, 5.246, 13.336], [3.216, 5.249, 13.334], [8.947, 1.933, 13.59], [3.357, 1.938, 13.592], [6.156, 6.78, 13.593], [12.09, 7.721, 16.769], [11.409, 4.286, 16.77], [8.774, 6.593, 16.77], [1.527, 0.87, 16.789], [4.832, 2.008, 16.792], [5.475, 5.434, 16.791], [8.121, 3.164, 16.792], [6.805, 1.625, 18.301], [10.096, 2.758, 18.306], [4.158, 3.905, 18.301], [10.757, 6.196, 18.283], [7.452, 5.056, 18.301], [4.826, 7.337, 18.306], [3.498, 0.489, 18.306], [4.829, 2.019, 19.794], [8.119, 3.164, 19.793], [11.413, 4.308, 19.78], [8.787, 6.585, 19.78], [5.481, 5.439, 19.795], [12.072, 7.722, 19.781], [1.527, 0.875, 19.802], [5.467, 0.113, 23.002], [8.763, 1.255, 23.001], [2.83, 2.397, 23.001], [9.423, 4.681, 23.001], [6.126, 3.539, 23.002], [3.489, 5.823, 23.001], [6.786, 6.964, 23.001], [6.79, 1.65, 24.506], [10.087, 2.791, 24.506], [4.153, 3.933, 24.506], [10.746, 6.217, 24.507], [7.45, 5.075, 24.506], [4.813, 7.359, 24.506], [3.494, 0.507, 24.506], [5.467, 0.114, 26.011], [8.763, 1.255, 26.011], [2.83, 2.397, 26.011], [9.423, 4.681, 26.011], [6.126, 3.539, 26.011], [3.489, 5.823, 26.011], [6.786, 6.965, 26.011], [4.808, 2.036, 29.189], [8.103, 3.174, 29.183], [11.401, 4.317, 29.19], [8.766, 6.599, 29.189], [5.465, 5.458, 29.191], [12.06, 7.74, 29.19], [1.508, 0.89, 29.19], [6.787, 1.638, 30.679], [10.076, 2.787, 30.68], [4.143, 3.928, 30.686], [10.743, 6.203, 30.687], [7.44, 5.059, 30.679], [4.798, 7.344, 30.687], [3.485, 0.498, 30.675]]}}, {"contact_face": "(0001)", "contact_strains_percent": [6.5, 6.5], "area_angstrom2": 32.8, "formula": "C32S15Si34Ta6", "electron_barrier_eV": 1.68, "hole_barrier_eV": 1.23, "interface_energy_J_per_m2": 1.54, "rough_electron_barrier_at_the_opposite_face_eV": -0.42, "k_mesh": [6, 6, 1], "largest_force_eV_per_angstrom": 0.099, "relaxation_settled": true, "thickest_mixed_layer_angstrom": 0.1, "contact_atoms": 21, "contact_atoms_over_3.6_angstrom_from_the_semiconductors": 14, "structure_from_the_learned_potential": {"lattice_angstrom": [[6.153, 0.0, 0.0], [3.077, 5.329, 0.0], [1.178, -1.591, 35.633]], "species": ["S", "S", "S", "Ta", "Ta", "Ta", "S", "S", "S", "Si", "Si", "Si", "Si", "C", "C", "C", "C", "Si", "Si", "Si", "Si", "C", "C", "C", "C", "Si", "Si", "Si", "Si", "C", "C", "C", "C", "Si", "Si", "Si", "Si", "C", "C", "C", "C", "Si", "Si", "Si", "Si", "C", "C", "C", "C", "Si", "Si", "Si", "Si", "C", "C", "C", "C", "Si", "Si", "Si", "Si", "C", "C", "C", "C", "Si", "Si", "Si", "Si", "C", "C", "C", "C", "S", "Si", "Si", "S", "S", "S", "S", "S", "Ta", "Ta", "Ta", "S", "S", "S"], "cartesian_positions_angstrom": [[6.71, 2.776, -15.281], [3.472, 4.435, -15.276], [3.657, 0.803, -15.276], [1.536, 0.895, -14.006], [4.617, 2.672, -13.966], [7.687, 4.445, -13.536], [3.404, 1.152, -12.443], [3.901, 4.479, -12.443], [6.535, 2.38, -12.442], [7.69, 4.443, -10.566], [4.534, 4.439, -10.305], [3.122, 1.71, -10.304], [6.19, 1.851, -10.303], [4.688, 0.873, -9.782], [3.026, 3.5, -9.784], [6.131, 3.626, -9.782], [1.539, 0.89, -9.765], [3.057, 3.534, -7.867], [4.643, 0.882, -7.866], [6.147, 3.581, -7.866], [1.539, 0.889, -7.839], [4.616, 2.665, -7.272], [7.672, 2.667, -7.256], [3.086, 5.312, -7.257], [3.089, 0.018, -7.256], [0.003, -0.006, -5.342], [1.533, 2.666, -5.342], [6.159, 5.334, -5.342], [4.616, 2.665, -5.352], [4.621, 0.89, -4.73], [6.151, 3.556, -4.73], [1.539, 0.888, -4.73], [3.077, 3.548, -4.73], [4.615, 0.888, -2.831], [6.153, 3.553, -2.831], [1.538, 0.888, -2.831], [3.077, 3.553, -2.831], [3.077, 1.776, -2.204], [4.615, 4.441, -2.204], [6.153, 1.776, -2.204], [7.692, 4.441, -2.204], [3.077, 1.776, -0.317], [4.615, 4.441, -0.317], [6.153, 1.776, -0.317], [7.692, 4.441, -0.317], [0.0, 0.0, 0.307], [1.538, 2.664, 0.307], [6.153, 5.329, 0.307], [4.615, 2.664, 0.307], [0.0, 0.0, 2.2], [1.538, 2.664, 2.2], [6.153, 5.329, 2.2], [4.615, 2.664, 2.2], [3.077, 1.776, 2.831], [4.615, 4.441, 2.831], [6.153, 1.776, 2.831], [7.692, 4.441, 2.831], [3.083, 1.756, 4.732], [4.61, 4.448, 4.716], [6.154, 1.772, 4.716], [7.689, 4.452, 4.716], [4.639, 0.891, 5.381], [6.15, 3.548, 5.297], [1.526, 0.893, 5.352], [3.068, 3.541, 5.354], [6.146, 3.638, 7.157], [3.04, 3.532, 7.224], [1.594, 0.852, 7.259], [4.584, 0.83, 7.321], [3.077, -0.01, 7.79], [4.631, 2.677, 7.823], [7.628, 2.666, 7.869], [3.122, 5.282, 7.909], [4.785, 2.944, 9.609], [7.171, 2.811, 9.658], [3.491, 4.938, 9.684], [7.969, 4.351, 10.876], [1.336, 1.088, 10.887], [3.754, 1.078, 14.168], [3.755, 4.627, 14.171], [6.826, 2.855, 14.172], [5.805, 1.076, 15.66], [2.728, 2.852, 15.661], [5.805, 4.629, 15.662], [3.754, 1.076, 17.149], [6.829, 2.854, 17.15], [3.753, 4.632, 17.15]]}, "structure_relaxed_in_r2scan": {"lattice_angstrom": [[6.153, 0.0, 0.0], [3.077, 5.329, 0.0], [1.182, -1.593, 35.608]], "species": ["S", "S", "S", "Ta", "Ta", "Ta", "S", "S", "S", "Si", "Si", "Si", "Si", "C", "C", "C", "C", "Si", "Si", "Si", "Si", "C", "C", "C", "C", "Si", "Si", "Si", "Si", "C", "C", "C", "C", "Si", "Si", "Si", "Si", "C", "C", "C", "C", "Si", "Si", "Si", "Si", "C", "C", "C", "C", "Si", "Si", "Si", "Si", "C", "C", "C", "C", "Si", "Si", "Si", "Si", "C", "C", "C", "C", "Si", "Si", "Si", "Si", "C", "C", "C", "C", "S", "Si", "Si", "S", "S", "S", "S", "S", "Ta", "Ta", "Ta", "S", "S", "S"], "cartesian_positions_angstrom": [[6.702, 2.766, -15.315], [3.491, 4.426, -15.313], [3.661, 0.819, -15.315], [1.543, 0.893, -14.028], [4.62, 2.671, -13.972], [7.692, 4.444, -13.563], [3.404, 1.133, -12.463], [3.893, 4.493, -12.462], [6.561, 2.384, -12.462], [7.691, 4.444, -10.536], [4.533, 4.44, -10.327], [3.119, 1.71, -10.322], [6.189, 1.848, -10.325], [4.681, 0.88, -9.776], [3.034, 3.5, -9.778], [6.126, 3.617, -9.778], [1.537, 0.889, -9.765], [3.058, 3.53, -7.874], [4.642, 0.885, -7.872], [6.141, 3.58, -7.873], [1.538, 0.889, -7.854], [4.614, 2.665, -7.257], [7.67, 2.666, -7.252], [3.085, 5.311, -7.253], [3.086, 0.017, -7.252], [0.002, -0.005, -5.351], [1.532, 2.666, -5.35], [6.156, 5.334, -5.35], [4.615, 2.665, -5.356], [4.618, 0.888, -4.728], [6.151, 3.556, -4.728], [1.538, 0.889, -4.73], [3.075, 3.55, -4.728], [4.615, 0.888, -2.831], [6.153, 3.553, -2.831], [1.538, 0.888, -2.831], [3.077, 3.553, -2.831], [3.077, 1.776, -2.204], [4.615, 4.441, -2.204], [6.153, 1.776, -2.204], [7.692, 4.441, -2.204], [3.077, 1.776, -0.317], [4.615, 4.441, -0.317], [6.153, 1.776, -0.317], [7.692, 4.441, -0.317], [0.0, 0.0, 0.307], [1.538, 2.664, 0.307], [6.153, 5.329, 0.307], [4.615, 2.664, 0.307], [0.0, 0.0, 2.2], [1.538, 2.664, 2.2], [6.153, 5.329, 2.2], [4.615, 2.664, 2.2], [3.077, 1.776, 2.831], [4.615, 4.441, 2.831], [6.153, 1.776, 2.831], [7.692, 4.441, 2.831], [3.082, 1.757, 4.744], [4.61, 4.447, 4.728], [6.153, 1.773, 4.724], [7.687, 4.451, 4.728], [4.64, 0.892, 5.378], [6.149, 3.547, 5.302], [1.523, 0.894, 5.351], [3.066, 3.542, 5.355], [6.142, 3.639, 7.17], [3.039, 3.531, 7.236], [1.593, 0.852, 7.266], [4.585, 0.832, 7.326], [3.08, -0.008, 7.806], [4.628, 2.676, 7.817], [7.624, 2.666, 7.875], [3.121, 5.283, 7.916], [4.781, 2.935, 9.62], [7.181, 2.813, 9.666], [3.485, 4.944, 9.695], [7.972, 4.349, 10.89], [1.347, 1.085, 10.887], [3.755, 1.077, 14.158], [3.759, 4.624, 14.161], [6.829, 2.854, 14.162], [5.801, 1.083, 15.649], [2.724, 2.86, 15.652], [5.803, 4.639, 15.652], [3.758, 1.074, 17.14], [6.829, 2.85, 17.14], [3.756, 4.63, 17.14]]}}], "notes_on_the_results": {"notes": ["the search could add or remove atoms at the chemical potentials given, as if from a reservoir, and the interface energy includes what that gained; had the two crystals been their only source, with pure elements left over, the same cells would give 2.81 J/m², or less if those elements reacted in turn"]}, "run_times": ["structure search with the learned potential PET-MAD, 2 runs (87 to 246 atoms): 554 to 1,237 s each on 16 vCPUs (AMD EPYC).", "r²SCAN relaxation in our DFT code, 2 runs (87 to 246 atoms): 116 to 309 s each on 16 vCPUs (Intel Xeon).", "r²SCAN single point in our DFT code (246 atoms): 1,627 s on 16 vCPUs (AMD EPYC).", "r²SCAN single point in our DFT code (87 atoms): 73 s on 16 vCPUs (AMD EPYC)."]}